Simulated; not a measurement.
{"formula": "BaCu4Si2", "space_group": "I4/mcm", "property": "orbital make-up of the electronic states", "method": {"name": "r²SCAN, with Löwdin's projections of the states", "program": "our DFT code", "known_error": "In our tests on 61 crystals, our DFT code and VASP agreed within 0.05 eV on a centre and 1 point on a share nine times in ten, but another choice of orbitals often changes a share by 10 to 60% of itself, and typically moves a centre by 0.1 eV, or by 0.3 for an early metal's d and 0.7 for a metal's p."}, "notes": ["Our DFT code projects the states on free atoms' orbitals, made orthogonal by Löwdin's method, and our own script averages over energy, so counts and shares are approximate.", "A shell's centre is the mean energy of the middle 80% of its filled states, over all its element's atoms, and its marks are the means around their 10% and 90% points. Its count includes its share of the bonds, so a formally empty shell has one too.", "Energies are from the Fermi level, and states are counted down to −12 eV, or −17 for Ba 5p and Si 3p. A shell may have gaps between its marks, so its centre is a mean and needn't be a level. Weight in a distant band can pull a mark far out, and the centre too.", "Densities of states are of both spins, and are converged to about 5%, except beside narrow peaks and in dips. Those at the Fermi level are averaged over about 0.1 eV, so beside a steep edge they take in its tail.", "The rest of the states lies in shells that aren't named, such as most elements' outer s, or in no orbital, as between the atoms. Most metals' empty p shells aren't projected on, so their neighbours' counts and shares take in part of that weight.", "The empty d shell of Ba is projected on for the shares, and not for the counts.", "The d shell of Ba is wide enough to take in part of the neighbours' states, so its weight at the Fermi level can be too high.", "These states are calculated without spin–orbit coupling, which would split Ba 5p."], "values": {"filled_shells": {"Ba 5p": {"electrons_per_atom": 6.0, "centre_eV": -13.55, "lower_mark_eV": -14.1, "upper_mark_eV": -11.6}, "Cu 3d": {"electrons_per_atom": 9.7, "centre_eV": -3.28, "lower_mark_eV": -4.5, "upper_mark_eV": -2.2}, "Si 3p": {"electrons_per_atom": 3.6, "centre_eV": -3.11, "lower_mark_eV": -6.1, "upper_mark_eV": -0.5}}, "states_at_the_fermi_level_per_eV_per_atom": 0.38, "mean_states_per_eV_per_atom_in_ranges_from_the_fermi_level": {"−1.5 to 0 eV": 0.46, "−0.3 to 0 eV": 0.42, "0 to 0.3 eV": 0.31, "0 to 1.5 eV": 0.2}, "shares_at_the_fermi_level_percent": {"Si 3p": 44, "Cu 3d": 23, "Ba 5d": 18, "the rest": 15}, "states_at_the_fermi_level_per_eV_per_atom_of_its_element": {"Ba 5d": 0.47, "Cu 3d": 0.15, "Si 3p": 0.59}}, "structure": {"cell": {"a": 7.958, "c": 7.145}, "sites": [["Ba", "4a", 0, 0, 0.25], ["Cu", "16l", 0.142, 0.642, 0.1646], ["Si", "8h", 0.352, 0.852, 0]], "relaxed_in": "r²SCAN", "starting_structure": "a calculated one from the Alexandria database"}, "ground_state": {"method": "r²SCAN", "program": "our DFT code", "energy_above_hull_meV_per_atom": 77, "magnetic_order": "none"}, "notes_on_the_results": {"notes": ["Within 1.5 eV of the Fermi level the density of states, per eV and atom and averaged over about 0.1 eV, is highest (0.53) at the lower end of that range. Within 1.5 eV of the Fermi level it is lowest (0.14) at +0.80 eV."]}, "run_times": {"this_property": ["Our DFT code, r²SCAN single point with density of states, 2 runs (14 atoms, 7×7×7 k-mesh, 13×13×13 k-mesh for the density of states): 57 to 66 s each on 16 vCPUs (Intel Xeon).", "Of these, the runs added for the analysis of the shells (methods run: r²SCAN) used 18 vCPU-minutes.", "Of these, the runs added for the analysis of the Fermi level (methods run: r²SCAN) used 15 vCPU-minutes.", "A calculation may also rest on runs that weren't added for it."]}}